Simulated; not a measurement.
{"formula": "Ti5Rh4In", "space_group": "P4/mmm", "property": "magnetic ground state among collinear orders", "method": {"name": "r²SCAN", "program": "dft", "known_error": "On metals with no moment on V to Ni or in an f shell in our tests, it told rightly whether a magnet has a net moment or is an antiferromagnet in 4 of 7, gave moments to 7 of 18 that have no magnetic order, and made weak magnets' moments several times too large. Its competing phases and elements may have used any of our builds. Put on one zero, their energies agreed within 0.13 meV per atom in nine of ten, but about one magnetic run in fifty ended in another state."}, "notes": ["The moments are spins alone, and a site's is that within a sphere whose radius is about 0.4 of its atom's shortest bond.", "A label such as Ti1 counts that element's sites, in the structure's order.", "r²SCAN can give a metal moments that are too large, or that the real one lacks, and can choose the wrong order."], "caution": "Some of these results are doubtful; see the notes after them.", "structure": {"cell": {"a": 2.949, "c": 18.061}, "sites": [["Ti", "1a", 0, 0, 0], ["Ti", "2g", 0, 0, 0.1883], ["Ti", "2g", 0, 0, 0.3757], ["Rh", "2h", 0.5, 0.5, 0.1], ["Rh", "2h", 0.5, 0.5, 0.2767], ["In", "1d", 0.5, 0.5, 0.5]], "relaxed_in": "r²SCAN", "starting_structure": "a calculated one from the Alexandria database"}, "values": {"magnetic_order": "antiferromagnetic", "kind_of_order_is_decided_in_this_method": false, "net_moment_μB_per_formula_unit": 0.0, "site_moments_μB": {"Ti1": [0.5, -0.5], "Ti2": [0.07, -0.07], "Ti3": [0.71, -0.71], "Rh1": [0.03, -0.03]}, "list_of_orders": [{"order": "the ground state's order (spins opposed in none of the Ti1–Ti1 pairs at 2.95 Å, all of the Ti3–Ti3 pairs at 4.49 Å and none of the Ti1–Ti3 pairs at 6.79 Å)", "energy_meV_per_magnetic_atom": -6.1}, {"order": "spins opposed in none of the Ti1–Ti1 pairs at 2.95 Å, all of the Ti3–Ti3 pairs at 4.49 Å and all of the Ti1–Ti3 pairs at 6.79 Å", "energy_meV_per_magnetic_atom": -4.0}, {"order": "spins opposed in none of the Ti1–Ti1 pairs at 2.95 Å, all of the Ti3–Ti3 pairs at 4.49 Å and half of the Ti1–Ti3 pairs at 6.79 Å", "energy_meV_per_magnetic_atom": -3.5}, {"order": "parallel spins", "energy_meV_per_magnetic_atom": 0}]}, "ground_state": {"method": "r²SCAN", "program": "dft", "energy_above_hull_meV_per_atom": 28}, "notes_on_the_results": {"notes": ["By their coarse meshes of k-points, the list's energies can be several meV off.", "The magnetic order is undecided, since the lowest states are too close to rank with confidence. One of them has a net moment of 0.6 μB per formula unit, and the values are for another. Spins are parallel out to 4.17 Å, and opposed in all of the Ti3–Ti3 pairs at 4.49 Å and in all at 5.37 Å. The spins form (001) layers 4.5 to 6.8 Å apart, three up and three down.", "This is the lowest state found from 14 collinear starts. The list's distances and energies, per magnetic atom, are from rougher runs with fewer k-points, on the structure relaxed from parallel spins. With the full k-points, and relaxed only where that promised a gain, this state lies 5.0 meV per magnetic atom below parallel spins. Relaxing this order promised next to no gain, so its structure is the one to which the parallel start relaxed. The list leaves out further states, from +5.0 up. The atoms that count as magnetic here are 3/5 of the Ti."]}}